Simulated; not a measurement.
{"formula": "Sr4AuBi2Sb2", "space_group": "C2/m", "property": "relaxed structure and formation energy", "method": {"name": "r²SCAN+rVV10", "program": "dft"}, "notes": ["A learned potential took the relaxation's first steps, and DFT finished it. No distortion of lower symmetry was looked for, except any that an order of spins or orbitals brings, so the crystal may be unstable against one.", "The values with spin–orbit coupling rest on a further run, with no atom moved. All the others leave it out.", "The hull is built from a list of measured and predicted phases of these elements, in the same method. Most of those were relaxed by a learned potential and then loosely by DFT, which in a few left the potential's cell as it was.", "In our tests the cohesive energies of 22 transition metals missed by 0.4 eV per atom on average, and a compound carries its elements' errors in proportion.", "Without spin–orbit coupling, which lowers free atoms of Tl, Pb, Bi and Po, the cohesive energy is too high.", "The states at the Fermi level are averaged over about 0.1 eV.", "Our list of phases has no other structure of this formula, so none was compared."], "structure": {"cell": {"a": 13.44, "b": 8.919, "c": 5.235, "beta": 92.76}, "sites": [["Sr", "8j", 0.1328, 0.2441, 0.7429], ["Au", "2a", 0, 0, 0], ["Bi", "4i", 0.437, 0, 0.746], ["Sb", "4i", 0.1766, 0, 0.256]], "relaxed_in": "r²SCAN+rVV10", "before_relaxation": {"source": "a calculated one from the Alexandria database", "space_group": "C2/m", "cell": {"a": 13.602, "b": 9.012, "c": 5.289, "beta": 92.94}, "sites": [["Sr", "8j", 0.1334, 0.2435, 0.7422], ["Au", "2a", 0, 0, 0], ["Bi", "4i", 0.4366, 0, 0.7441], ["Sb", "4i", 0.1776, 0, 0.2552]]}}, "values": {"formation_energy_eV_per_atom": -0.936, "energy_above_hull_meV_per_atom": 114, "cohesive_energy_eV_per_atom": 3.41, "band_gap_eV": 0.0, "states_at_fermi_level_per_eV_per_atom": 0.09, "unenhanced_sommerfeld_coefficient_mJ_per_K2_per_mol_of_atoms": 0.2, "density_g_per_cm3": 6.41, "volume_Å3_per_atom": 34.82, "magnetic_order": "none", "formation_energy_with_spin_orbit_eV_per_atom": -0.93, "band_gap_with_spin_orbit_eV": 0.0, "states_at_fermi_level_with_spin_orbit_per_eV_per_atom": 0.11, "dimensions_of_bonding": 3, "is_polar": false, "nearest_neighbours_Å": {"Au–Sb": 2.67, "Bi–Bi": 3.08, "Sr–Au": 3.16}, "neighbours": {"Sr": "1 Au at 3.16 Å, 3 Sb (1 at 3.42, 1 at 3.43 and 1 at 3.49 Å), 3 Bi (1 at 3.48, 1 at 3.52 and 1 at 3.67 Å) and 2 Sr at 4.04 and 4.14 Å", "Au": "2 Sb at 2.67 Å (180° apart) and 4 Sr at 3.16 Å", "Bi": "2 Bi at 3.08 and 3.15 Å (114° apart) and 6 Sr (2 at 3.48, 2 at 3.52 and 2 at 3.67 Å)", "Sb": "1 Au at 2.67 Å and 6 Sr (2 at 3.42, 2 at 3.43 and 2 at 3.49 Å)"}, "lowest_mixture_of_other_formulas": [{"formula": "SrAuSb", "space_group": "P6_3/mmc", "share_of_atoms": 0.333, "formation_energy_eV_per_atom": -1.002}, {"formula": "Sr5Sb4", "space_group": "Cmce", "share_of_atoms": 0.25, "formation_energy_eV_per_atom": -1.254, "structure_is_by_analogy": true}, {"formula": "Sr11Bi10", "space_group": "I4/mmm", "share_of_atoms": 0.224, "formation_energy_eV_per_atom": -1.06, "structure_is_from": "the Materials Project"}, {"formula": "Sr2Bi3", "space_group": "Pnna", "share_of_atoms": 0.192, "formation_energy_eV_per_atom": -0.855, "structure_is_from": "the Materials Project"}], "energy_above_that_mixture_meV_per_atom": 114}, "notes_on_the_results": {"notes": ["The formation energy is relative to fcc Sr (ferromagnetic in r²SCAN+rVV10, unlike the real metal; the moments lower that metal by about 8 meV per Sr atom), fcc Au, rhombohedral Bi and rhombohedral Sb.", "No moments survive from a start with parallel spins."], "on_the_method": {"known_error": "On compounds with a large volume per atom in our tests, it missed measured formation enthalpies by 0.06 eV per atom and volumes by 1.7% on average. Its competing phases and elements may have used any of our builds. Put on one zero, their energies agreed within 0.13 meV per atom in nine of ten, but about one magnetic run in fifty ended in another state."}}, "run_times": {"relaxation_and_ground_state": ["The learned potential PET-MAD, first guess at the structure, which DFT may not use (9 atoms): 10 s on 4 vCPUs (Intel Xeon).", "r²SCAN+rVV10 single point, 2 runs (9 atoms): 15 s (120 k-points, light settings) and 25 s (32 k-points, spin-polarised) on 4 vCPUs (Intel Xeon).", "r²SCAN+rVV10 single point, 2 runs (9 atoms): 6 s (120 k-points, spin-polarised, light settings) and 9 s (288 k-points) on 16 vCPUs (AMD EPYC).", "r²SCAN+rVV10 relaxation (9 atoms, 120 k-points, 8 steps): 14 s on 16 vCPUs (AMD EPYC).", "r²SCAN+rVV10 single point with band energies (9 atoms, 150 k-points, bands at 214 k-points): 15 s on 16 vCPUs (AMD EPYC).", "r²SCAN+rVV10 single point with density of states (9 atoms, 75 k-points, 600-point k-mesh for the density of states): 17 s on 16 vCPUs (Intel Xeon).", "r²SCAN+rVV10+SOC single point with density of states (9 atoms, 75 k-points, 600-point k-mesh for the density of states): 41 s on 16 vCPUs (AMD EPYC).", "Together these used 31 vCPU-minutes."]}}